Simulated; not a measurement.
{"formula": "Ti3IrGa2", "space_group": "C2/c", "property": "plasma frequency and Fermi velocity", "method": {"name": "r²SCAN", "program": "The DFT code and BoltzTraP2 26.3.1", "known_error": "In our tests on 28 metals, its plasma frequencies missed the measured ones by 13% in the median and were mostly too high, most of all in the magnets Fe and FeSn, at 1.7 and 2.6 times the measured."}, "notes": ["BoltzTraP2 interpolated the bands from 860 irreducible k-points. The sums over the Fermi surface are at 300 K, without spin–orbit coupling. The plasma frequency is Drude's, unscreened. All electrons are taken to have one mean free path λ, which isn't calculated. Correlations that make electrons heavier are left out."], "structure": {"cell": {"a": 13.585, "b": 5.343, "c": 5.257, "beta": 104.65}, "sites": [["Ti", "4e", 0, 0.1394, 0.25], ["Ti", "8f", 0.1658, 0.3813, 0.5789], ["Ir", "4e", 0, 0.6335, 0.25], ["Ga", "8f", 0.1641, 0.1213, 0.036]], "relaxed_in": "r²SCAN", "starting_structure": "a calculated one from the Alexandria database"}, "values": {"plasma_frequency_eV": 2.21, "rms_fermi_velocity_1e5_m_per_s": 1.98, "resistivity_times_mean_free_path_1e-16_ohm_m2": 22.8, "lowest_plasma_frequency_eV": 2.08, "highest_plasma_frequency_eV": 2.27, "resistivity_times_mean_free_path_along_best_axis_1e-16_ohm_m2": 21.9, "resistivity_times_mean_free_path_along_worst_axis_1e-16_ohm_m2": 23.3}, "ground_state": {"method": "r²SCAN", "program": "dft", "energy_above_hull_meV_per_atom": 73, "magnetic_order": "none"}, "notes_on_the_results": {"notes": ["The plasma frequency is 2.08 eV at 19° from the normal to the bc plane and 2.27 across that direction, with a root mean square of 2.21. On their own k-mesh, these sums have 0.73 states per eV and atom at the Fermi level.", "The resistivity times λ is 21.9 × 10⁻¹⁶ Ω m² along b, 23.0 at 12° from a and 23.3 at 12° from the normal to the ab plane, with a harmonic mean of 22.8."]}, "run_times": {"this_property": ["r²SCAN single point with band energies, 5 runs (12 atoms, 240 k-points): from 13 s (bands at 119 k-points) to 29 s (bands at 860 k-points) on 16 vCPUs, summing to 1.7 min.", "BoltzTraP2, band interpolation and Boltzmann transport, 3 runs (12 atoms, 7 bands): from 3 s (119 irreducible k-points) to 5 s (860 irreducible k-points) on 4 vCPUs (Intel Xeon), summing to 11 s.", "Together these used 27 vCPU-minutes."]}}